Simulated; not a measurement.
{"formula": "Cu3In", "space_group": "I4/mmm", "property": "relaxed structure and formation energy", "method": {"name": "r²SCAN", "program": "dft", "known_error": "On alloys and other crystals with few anions or none in our tests, it missed measured formation enthalpies by 0.05 eV per atom and volumes by 1.5% on average. Its competing phases and elements may have used any of our builds. Put on one zero, their energies agreed within 0.13 meV per atom in nine of ten, but about one magnetic run in fifty ended in another state."}, "notes": ["A learned potential took the relaxation's first steps, and DFT finished it. No distortion of lower symmetry was looked for, except any that an order of spins or orbitals brings, so the crystal may be unstable against one.", "The hull is built from a list of measured and predicted phases of these elements, in the same method. Most of those were relaxed by a learned potential and then loosely by DFT, which in a few left the potential's cell as it was.", "In our tests the cohesive energies of 22 transition metals missed by 0.4 eV per atom on average, and a compound carries its elements' errors in proportion.", "The states at the Fermi level are averaged over about 0.1 eV.", "A label such as Cu1 counts that element's sites, in the structure's order.", "The formation energy is relative to fcc Cu and tetragonal In."], "values": {"formation_energy_eV_per_atom": 0.013, "energy_above_hull_meV_per_atom": 44, "cohesive_energy_eV_per_atom": 3.51, "band_gap_eV": 0.0, "states_at_fermi_level_per_eV_per_atom": 0.26, "unenhanced_sommerfeld_coefficient_mJ_per_K2_per_mol_of_atoms": 0.62, "density_g_per_cm3": 9.18, "volume_Å3_per_atom": 13.82, "magnetic_order": "none", "dimensions_of_bonding": 3, "is_polar": false, "nearest_neighbours_Å": {"Cu–Cu": 2.67, "Cu–In": 2.67}, "neighbours": {"Cu1": "8 Cu at 2.67 Å and 4 In at 2.74 Å [cuboctahedron]", "Cu2": "8 Cu (4 at 2.67 and 4 at 2.74 Å) and 4 In at 2.67 Å [cuboctahedron]", "In": "12 Cu (8 at 2.67 and 4 at 2.74 Å) [cuboctahedron]"}, "shortest_distances_of_other_pairs_Å": {"In–In": 3.88}, "lowest_mixture_of_other_formulas": [{"formula": "Cu7In3", "space_group": "P-1", "share_of_atoms": 0.833, "formation_energy_eV_per_atom": -0.038, "structure_is_from": "the Materials Project"}, {"formula": "Cu", "share_of_atoms": 0.167}], "energy_above_that_mixture_meV_per_atom": 44}, "structure": {"cell": {"a": 3.875, "c": 7.36}, "sites": [["Cu", "2a", 0, 0, 0], ["Cu", "4d", 0, 0.5, 0.25], ["In", "2b", 0, 0, 0.5]], "relaxed_in": "r²SCAN", "before_relaxation": {"source": "a guess, made by putting other elements into another crystal's structure, and relaxing or resizing it with learned potentials", "space_group": "I4/mmm", "cell": {"a": 3.797, "c": 7.654}, "sites": [["Cu", "2a", 0, 0, 0], ["Cu", "4d", 0, 0.5, 0.25], ["In", "2b", 0, 0, 0.5]]}}, "notes_on_the_results": {"notes": ["Another structure of this formula, one from the Materials Project in space group P6_3/mmc, lies 23 meV per atom below the crystal. That structure has a formation energy of −0.010 eV per atom and 13.9 Å³ per atom, and is listed with 8 atoms in its primitive cell. On its own mesh of k-points, that structure's gap is zero in r²SCAN.", "The relaxed crystal is itself among the listed phases, one built by analogy with a form of Cu₃Ga.", "No lower state came from starting with parallel spins."]}, "run_times": {"relaxation_and_ground_state": ["The learned potential PET-MAD, first guess at the structure, which DFT may not use (4 atoms): 12 s on 4 vCPUs (AMD EPYC).", "r²SCAN single point, 4 runs (4 atoms): from 3 s (600 k-points, light settings) to 10 s (600 k-points, spin-polarised, light settings) on 4 vCPUs, summing to 24 s.", "r²SCAN relaxation (4 atoms, 800 k-points, 9 steps): 11 s on 4 vCPUs (AMD EPYC).", "r²SCAN relaxation (4 atoms, 3,888 k-points, 5 steps): 13 s on 16 vCPUs (Intel Xeon).", "r²SCAN single point with band energies (4 atoms, 800 k-points, bands at 301 k-points): 12 s on 4 vCPUs (Intel Xeon).", "Together these used 7.4 vCPU-minutes."]}}